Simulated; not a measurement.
{"formula": "BaCuAs", "space_group": "P-6m2", "property": "Seebeck coefficient against doping and temperature", "of": {"carriers": "holes"}, "method": {"name": "Boltzmann equation at a constant relaxation time, on HSE06's bands with spin–orbit coupling, as our own script fitted them to its levels and r²SCAN's", "program": "The DFT code and BoltzTraP2 26.3.1", "known_error": "In our tests on 16 doped crystals with gaps under 1 eV in r²SCAN, it missed 66 measured coefficients by 20 μV/K in the median, and nine in ten by under 70."}, "notes": ["BoltzTraP2 interpolated the bands from 273 k-points that symmetry leaves distinct, and misses further points near the edges by about 1 meV.", "Each mass is that of one parabolic band with as many holes and the same conductivity or Seebeck coefficient. Those are of the holes alone, and count the undoped crystal's own among them.", "The values without an axis are for grains of all orientations side by side.", "While one sign of carrier conducts, the coefficient depends on how the relaxation time changes with energy, and not on its length. The second set of values has scattering in proportion to the density of states, which in doped crystals missed measurements by more, nearly always falling short, and sometimes had the wrong sign.", "Doping only moves the Fermi level in the static crystal's bands, which is crude at 10²¹ per cm³. Phonon drag and polarons are left out, and whether the crystal can be so doped or so heated isn't calculated."], "caution": "Some of these results are doubtful; see the notes after them.", "structure": {"cell": {"a": 4.292, "c": 4.626}, "sites": [["Ba", "1a", 0, 0, 0], ["Cu", "1d", "1/3", "2/3", 0.5], ["As", "1f", "2/3", "1/3", 0.5]], "relaxed_in": "r²SCAN+rVV10", "starting_structure": "a calculated one from the Alexandria database"}, "values": {"net_doping_per_cm3": [1e+18, 1e+19, 1e+20, 1e+21], "seebeck_coefficient_microvolt_per_K": {"300 K": [342, 170, 73, null], "600 K": [382, 281, 133, null], "900 K": [203, 266, 180, null]}, "seebeck_coefficient_with_scattering_by_density_of_states_microvolt_per_K": {"300 K": [268, 98, 33, null], "600 K": [350, 188, 66, null], "900 K": [268, 227, 100, null]}, "seebeck_coefficient_by_axis_microvolt_per_K": {"a": {"300 K": [341, 169, 74, null], "600 K": [394, 282, 134, null], "900 K": [231, 278, 183, null]}, "c": {"300 K": [351, 175, 65, null], "600 K": [276, 272, 118, null], "900 K": [-18, 150, 155, null]}}, "conductivity_over_relaxation_time_1e18_per_ohm_m_s": {"300 K": [0.11, 1.0, 8.7, null], "600 K": [0.13, 0.94, 8.5, null], "900 K": [0.82, 1.3, 8.1, null]}, "conductivity_over_relaxation_time_by_axis_1e18_per_ohm_m_s": {"a": {"300 K": [0.15, 1.4, 12, null], "600 K": [0.18, 1.3, 12, null], "900 K": [1.1, 1.7, 11, null]}, "c": {"300 K": [0.029, 0.28, 2.3, null], "600 K": [0.039, 0.25, 2.2, null], "900 K": [0.27, 0.36, 1.9, null]}}, "undoped_seebeck_coefficient_microvolt_per_K": {"600 K": 282, "900 K": 189}, "undoped_seebeck_coefficient_with_scattering_by_density_of_states_microvolt_per_K": {"600 K": 405, "900 K": 273}, "undoped_seebeck_coefficient_by_axis_microvolt_per_K": {"a": {"600 K": 317, "900 K": 219}, "c": {"600 K": 19, "900 K": -44}}, "undoped_conductivity_over_relaxation_time_1e18_per_ohm_m_s": {"600 K": 0.077, "900 K": 0.79}, "undoped_conductivity_over_relaxation_time_by_axis_1e18_per_ohm_m_s": {"a": {"600 K": 0.1, "900 K": 1.0}, "c": {"600 K": 0.027, "900 K": 0.27}}, "undoped_carriers_of_each_sign_per_cm3": {"600 K": 6.7e+17, "900 K": 7.5e+18}, "fermi_level_below_the_valence_band_top_eV": {"300 K": [-0.03, 0.04, 0.19, null], "600 K": [-0.12, -0.01, 0.17, null], "900 K": [-0.11, -0.06, 0.13, null]}, "conductivity_mass_in_electron_masses": {"300 K": [0.26, 0.28, 0.32, null], "600 K": [0.3, 0.3, 0.33, null], "900 K": [0.33, 0.33, 0.35, null]}, "seebeck_mass_in_electron_masses": {"300 K": [0.31, 0.34, 0.54, null], "600 K": [0.42, 0.44, 0.56, null], "900 K": [0.52, 0.52, 0.59, null]}, "highest_power_factor_over_relaxation_time_1e10_W_per_m_K2_s": {"300 K": 4.6, "600 K": 16, "900 K": 31}, "doping_at_that_power_factor_per_cm3": {"300 K": 1e+20, "600 K": 2e+20, "900 K": 4e+20}, "seebeck_coefficient_at_that_power_factor_microvolt_per_K": {"300 K": 74, "600 K": 99, "900 K": 109}, "with_a_coefficient_of_at_least_100_microvolt_per_K": {"highest_power_factor_over_relaxation_time_1e10_W_per_m_K2_s": {"300 K": 4.3, "600 K": 16}, "doping_at_that_power_factor_per_cm3": {"300 K": 5e+19, "600 K": 2e+20}, "seebeck_coefficient_at_that_power_factor_microvolt_per_K": {"300 K": 100, "600 K": 100}}, "gap_of_these_bands_eV": 0.55}, "ground_state": {"method": "r²SCAN+rVV10", "program": "dft", "energy_above_hull_meV_per_atom": 0, "magnetic_order": "none"}, "notes_on_the_results": {"notes": ["The bands are r²SCAN's, corrected by a fit to HSE06's own levels at 81 k-points. Near the edges the fit misses a point that is left out of it by about 6 meV, on average.", "The bands have a gap of 0.55 eV, against a gap of 0.17 eV in r²SCAN with spin–orbit coupling.", "Within 0.3 eV of their top, the valence bands have maxima at A (one valley) and at A (one valley, 0.10 eV lower). Valleys with a barrier of under 15 meV between them count as one.", "The undoped crystal's own electrons and holes change the coefficient by 10 μV/K or more up to 10¹⁸ per cm³ at 600 K and up to 10¹⁹ at 900 K, and the second set's often at heavier doping and lower temperature too. Those values hang on the gap, and on giving electrons and holes the same relaxation time.", "The undoped values hang on the gap, and the coefficient above all on the assumption that electrons and holes have the same relaxation time. At 300 K the gap is too wide for the sums to give them.", "A null Seebeck coefficient at one doping is where the Fermi level would lie over 0.5 eV beyond the gap, which wasn't calculated.", "The highest power factor is sought among the dopings of 10¹⁷ to 10²¹ per cm³ that give the coefficient the carriers' own sign, and leave the Fermi level within 0.5 eV of the gap. At 300 and 600 K its coefficient is under 100 μV/K in size, so the carriers' own conduction of heat would leave a poor thermoelectric.", "The remaining notes are on the crystal's structure and ground state.", "In r²SCAN+rVV10, a gap as narrow as this crystal's is often half the real one, or less."]}, "run_times": {"this_property": ["r²SCAN single point, 2 runs (3 atoms): 8 s (648 k-points) and 9 s (135 k-points) on 4 vCPUs (AMD EPYC).", "r²SCAN single point with band energies, 3 runs (3 atoms, 7×7×7 k-mesh): from 6 s (bands at 12 k-points) to 13 s (bands at 153 k-points) on 4 vCPUs (AMD EPYC), summing to 28 s.", "r²SCAN+SOC single point with band energies, 6 runs (3 atoms, 7×7×7 k-mesh): from 11 s (bands at 3 k-points) to 23 s (bands at 60 k-points) on 4 vCPUs (Intel Xeon), summing to 91 s.", "r²SCAN+SOC single point with band energies (3 atoms, 7×7×7 k-mesh, bands at 170 k-points): 16 s on 16 vCPUs (Intel Xeon).", "Gaussian-process model of a hybrid's correction to the bands, 4 runs: 1 to 2 s each on 4 vCPUs (AMD EPYC), summing to 7 s.", "HSE06+SOC single point with band energies, 3 runs (3 atoms, 5×5×5 k-mesh, light settings): from 86 s to 2.0 min (both of those: bands at 20 k-points) on 16 vCPUs (Intel Xeon), summing to 5.3 min.", "BoltzTraP2, band interpolation and Boltzmann transport (3 atoms, 8 bands, 273 irreducible k-points): 35 s on 4 vCPUs (AMD EPYC).", "BoltzTraP2, band interpolation and search for valleys (3 atoms, 8 bands, 273 irreducible k-points): 28 s on 4 vCPUs (AMD EPYC).", "Together these used 1.7 vCPU-hours."]}}